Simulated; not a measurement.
{"formula": "Na2HgMnBr6", "space_group": "R3", "property": "electric field gradients and quadrupole couplings", "method": {"name": "r²SCAN+U+rVV10 (U = 1.7 eV on Mn)", "program": "dft", "known_error": "These runs use the DFT code's usual PAW data, as the ground state did."}, "notes": ["The gradients are for atoms at rest. Vzz is the tensor's principal value of largest size. A coupling is the size of eQVzz/h, for the isotope's tabulated quadrupole moment Q (Stone, IAEA, INDC(NDS)-0833, 2021). A site's number counts its element's sites in the structure's order.", "Spin–orbit coupling is left out, which can move the gradients at and beside Hg. In our tests it moved some heavy elements' by next to nothing, and Bi's in Bi₂Se₃ by over half.", "We haven't compared a gradient at Hg with measurement, so the known error doesn't cover it.", "The gradients are those of the magnetic state, whose order, uneven filling of the orbitals or slight distortion can give a site a gradient or an asymmetry that the structure's symmetry forbids. Where it makes a site's atoms differ, the largest is given. An NQR line leaves out the hyperfine field of that order, which would split it.", "The remaining notes are on the crystal's structure and ground state.", "In our tests on five chlorides and bromides, the gap in r²SCAN with a U was up to 1.5 eV too narrow.", "r²SCAN+U+rVV10 can choose the wrong magnetic order, or give one to a crystal that really has none."], "values": {"sites": {"Na1": {"Vzz_1e21_V_per_m2": 0.26, "asymmetry": 0.0, "isotope": "23Na", "quadrupole_coupling_size_MHz": 0.65, "highest_NQR_line_MHz": 0.325}, "Na2": {"Vzz_1e21_V_per_m2": 0.24, "asymmetry": 0.0, "isotope": "23Na", "quadrupole_coupling_size_MHz": 0.608, "highest_NQR_line_MHz": 0.304}, "Hg": {"Vzz_1e21_V_per_m2": 3.05, "asymmetry": 0.02, "Vzz_axis": "along c", "isotope": "201Hg", "quadrupole_coupling_size_MHz": 28.5, "highest_NQR_line_MHz": 14.3}, "Mn": {"Vzz_1e21_V_per_m2": 0.27, "asymmetry": 0.07, "isotope": "55Mn", "quadrupole_coupling_size_MHz": 2.16, "highest_NQR_line_MHz": 0.648}, "Br1": {"Vzz_1e21_V_per_m2": 20.6, "asymmetry": 0.4, "isotope": "79Br", "quadrupole_coupling_size_MHz": 154, "highest_NQR_line_MHz": 78.8}, "Br2": {"Vzz_1e21_V_per_m2": 25.0, "asymmetry": 0.32, "isotope": "79Br", "quadrupole_coupling_size_MHz": 187, "highest_NQR_line_MHz": 94.9}}}, "structure": {"cell": {"a": 7.139, "c": 18.875}, "sites": [["Na", "3a", 0, 0, 0], ["Na", "3a", 0, 0, 0.4939], ["Hg", "3a", 0, 0, 0.1995], ["Mn", "3a", 0, 0, 0.6954], ["Br", "9b", -0.0018, 0.3686, 0.4343], ["Br", "9b", 0.0431, 0.6866, 0.2702]], "relaxed_in": "r²SCAN+U+rVV10 (U = 1.7 eV on Mn)", "starting_structure": "a calculated one from the Alexandria database"}, "ground_state": {"method": "r²SCAN+U+rVV10", "program": "dft", "energy_above_hull_meV_per_atom": 47, "magnetic_order": "antiferromagnetic"}, "run_times": {"this_property": ["r²SCAN+U+rVV10 single point with electric field gradients (20 atoms, 100 k-points, spin-polarised): 1.7 min on 16 vCPUs (Intel Xeon)."]}}